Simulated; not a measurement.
{"formula": "K2Mg2Si2O7", "space_group": "P-31m", "property": "band gap", "method": {"name": "HSE06, without phonons or spin–orbit coupling, but for the values that name the coupling", "program": "dft"}, "notes": ["HSE06's band edges were sought on its k-mesh, at points where the ground state's bands lie at or near their edges, and where its own levels pointed to a narrower gap. So a place that symmetry doesn't fix is usually taken from those bands, and is only rough.", "Coordinates of k are in the reciprocal axes of the conventional cell."], "values": {"band_gap_eV": 7.06, "gap_type": "indirect, but nearly direct", "valence_top_at": "near k = (0.61, −0.3, 0.37)", "conduction_bottom_at": "Γ", "least_direct_gap_eV": 7.08, "least_direct_gap_at": "Γ", "band_gap_with_spin_orbit_eV": 7.05}, "structure": {"cell": {"a": 5.08, "c": 6.591}, "sites": [["K", "2c", "1/3", "2/3", 0], ["Mg", "2d", "1/3", "2/3", 0.5], ["Si", "2e", 0, 0, 0.2574], ["O", "1a", 0, 0, 0], ["O", "6k", 0.3106, 0, 0.319]], "relaxed_in": "r²SCAN", "starting_structure": "a calculated one from the Materials Project"}, "ground_state": {"method": "r²SCAN", "program": "dft", "energy_above_hull_meV_per_atom": 12, "band_gap_eV": 6.06, "magnetic_order": "none"}, "notes_on_the_results": {"notes": ["The gap with spin–orbit coupling is HSE06's, less the 0.01 eV that the coupling takes from the gap in r²SCAN on this structure."], "on_the_method": {"known_error": "In our tests on 19 crystals other than halides to which it gave over 6 eV, HSE06 missed the measured gap, mostly an edge of absorption, by 0.65 eV on average, and was usually too narrow."}}, "run_times": {"this_property": ["HSE06 single point with band energies (13 atoms, 48 k-points, bands at 4 k-points): 10 s on 16 vCPUs (AMD EPYC).", "r²SCAN+SOC single point with band energies (13 atoms, 81 k-points, with a search for the band edges over many further k-points): 7 s on 16 vCPUs (AMD EPYC).", "Together these used 4.5 vCPU-minutes.", "Of these, the runs added for a study of the band edges with spin–orbit coupling (methods run: r²SCAN+SOC) used 1.9 vCPU-minutes.", "A calculation may also rest on runs that weren't added for it."]}}